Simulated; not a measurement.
{"formula": "Cr3Al", "space_group": "Fm-3m", "property": "Bader charges", "method": {"name": "r²SCAN, with Bader's analysis of the density", "program": "our DFT code", "known_error": "In our tests on over 100 crystals, our DFT code's and VASP's mean charges of an element differed by 0.01 e in the median, and by about 0.3 e at most, in perchlorates, where our DFT code's match a calculation with all the electrons."}, "notes": ["Sites are numbered by element in the order of the structure's list, and are given only where an element's atoms differ by 0.05 e or more.", "A Bader charge is not an oxidation state: in a salt it's usually smaller, and in an alloy it also counts how the atoms share the space.", "Our own script averages the atoms' charges, and gives any maximum of the density on a bond between two like atoms of a non-metal or metalloid to those atoms.", "The remaining notes are on the crystal's structure and ground state.", "r²SCAN puts the magnetic metals Cr, Fe and Co too low in energy beside many of their compounds, so one that has been made can seem unstable, most of all where that element is among its competing phases.", "r²SCAN can choose the wrong magnetic order, or give one to a crystal that really has none."], "caution": "The crystal's structure or ground state is in some doubt; see the notes after the results.", "structure": {"cell": {"a": 6.003}, "sites": [["Cr", "4a", 0, 0, 0], ["Cr", "8c", 0.25, 0.25, 0.25], ["Al", "4b", 0.5, 0.5, 0.5]], "relaxed_in": "r²SCAN", "starting_structure": "a calculated one from the Open Quantum Materials Database"}, "values": {"mean_charges_e": {"Cr": -0.14, "Al": 0.42}, "charges_of_unlike_sites_e": {"Cr1": -0.08, "Cr2": -0.17}, "mean_basin_volumes_Å3": {"Cr": 14.1, "Al": 11.8}}, "ground_state": {"method": "r²SCAN", "program": "our DFT code", "energy_above_hull_meV_per_atom": 23, "magnetic_order": "ferrimagnetic"}, "notes_on_the_results": {"notes": ["The remaining notes are on the crystal's structure and ground state.", "Calculated moments can open a gap as narrow as this crystal's in one that is really a metal, as r²SCAN's do in TaSe₂, though a real gap may also be wider."]}, "run_times": {"this_property": ["Our DFT code, r²SCAN single point with Bader charges (4 atoms, 9×9×9 k-mesh, spin-polarised): 19 s on 4 vCPUs (Intel Xeon)."]}}